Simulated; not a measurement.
{"formula": "Mg2CdSe3", "space_group": "Cc", "property": "point defect", "of": {"defect": "Se vacancy", "site": ["Se", "4a", 0.3707, 0.0874, 0.1184]}, "method": {"name": "HSE06 supercell at one k-point, with the atoms held where r²SCAN+rVV10 left them after a search in PBEsol, and corrected for its size", "program": "VASP 6.6.1, with our DFT code for the band gap and the permittivities, and pydefect 0.10.1 for the correction", "known_error": "Seven anion vacancies' levels were 0.5 eV from measured ones on average."}, "notes": ["The remaining notes are on the crystal's structure and ground state.", "The gap in r²SCAN+rVV10 is typically 20 to 30% too narrow, by our tests."], "caution": "Some of these results are doubtful; see the notes after them.", "values": {"host_band_gap_eV": 2.88, "stable_charges": [2, 0], "transition_levels": [{"charges": "+2/0", "above_valence_band_eV": 1.58, "below_conduction_band_eV": 1.3}]}, "structure": {"cell": {"a": 7.327, "b": 12.691, "c": 7.33, "beta": 109.48}, "sites": [["Mg", "4a", 0, 0.0828, 0], ["Mg", "4a", 0.0017, 0.2488, 0.5], ["Cd", "4a", 0.0019, 0.415, 0.001], ["Se", "4a", 0.3707, 0.0874, 0.1184], ["Se", "4a", 0.373, 0.2552, 0.6287], ["Se", "4a", 0.385, 0.4168, 0.129]], "relaxed_in": "r²SCAN+rVV10", "starting_structure": "a calculated one from the Alexandria database"}, "ground_state": {"method": "r²SCAN+rVV10", "program": "our DFT code", "energy_above_hull_meV_per_atom": 17, "magnetic_order": "none"}, "notes_on_the_results": {"notes": ["Charges from +2 to −2 were calculated, in a supercell of 48 atoms whose images lie 11.2 Å apart. There, at one mean-value k-point, away from Γ, VASP relaxed 15 defect structures with PBEsol, and then, with r²SCAN+rVV10, the best at each charge that the defect held. A relaxation stops, often at its first step in the second functional, once it is predicted to gain under 4 meV more in the first or 8 meV in the second, and that gain is counted. One that runs out of steps may have up to 50 meV left. The size correction (after Kumagai and Oba) uses a static permittivity of 7.5. Of three sites it is on the one that is lowest at a charge of +2, by 0.21 and 0.22 eV in PBEsol. Its other charges were started only there, and on another site its levels may differ.", "VASP then ran HSE06 on five of the defect's structures and on the perfect cell, with the atoms held. Those are the states that were stable in r²SCAN or might become so, and the hybrid hasn't tested any other charge. The valence-band top is the perfect cell's highest level, moved by r²SCAN's step from its k-point to the true top, and the gap of 2.9 eV is HSE06's by our DFT code.", "As the Fermi level rises through the gap, the defect's charge goes from +2 to 0. (+2/0) lies 1.58 eV above the valence-band top and 1.30 eV below the conduction-band bottom. It takes more than one electron at once (negative U), and there the charge +1 lies 0.40 eV higher. No negative state was found to be stable in the gap (though the crossing (0/−1) lies only 0.23 eV inside the conduction band).", "Counting from the valence-band top, the study from r²SCAN+rVV10's energies, in the same gap, has (+2/0) at 1.40 eV.", "At a charge of +2, its 2 nearest Mg (at first 2.56 Å away) move about 0.6 Å outwards, and its 2 nearest Cd (at first 2.64 Å away) move about 0.65 Å outwards. At a charge of 0, its 2 nearest Mg (at first 2.56 Å away) move by under 0.05 Å on average, and its 2 nearest Cd (at first 2.64 Å away) move about 0.7 Å inwards.", "HSE06 often makes so wide a gap too narrow, by a few tenths of an eV or, in the widest, by over 2 eV, so levels may lie further from one edge or both than is given, and one just inside the true gap may be missed."]}, "run_times": {"this_property": ["Our DFT code, r²SCAN single point, 2 runs (12 atoms): 19 s (36 k-points) and 56 s (5×5×5 k-mesh) on 4 vCPUs (Intel Xeon).", "Our DFT code, r²SCAN single point with band energies, 2 runs (12 atoms, 36 k-points): 28 s (bands at 13 k-points) and 73 s (bands at 78 k-points) on 4 vCPUs (Intel Xeon).", "Our DFT code, HSE06 single point with band energies (12 atoms, 36 k-points, bands at 1 k-point): 2.1 min on 16 vCPUs (AMD EPYC).", "Our DFT code, r²SCAN single point with band energies (12 atoms, 4×4×4 k-mesh, bands at 4 k-points): 20 s on 4 vCPUs (AMD EPYC).", "Our DFT code, r²SCAN DFPT Γ-point phonons, permittivity and Born charges with their ground state (12 atoms, 60 k-points, further k-points of its own for the field's response): 1.8 min on 16 vCPUs (AMD EPYC).", "pydefect, finite-size charge corrections, 20 runs: 2 to 3 s each on 4 vCPUs (AMD EPYC), summing to 43 s.", "Its runs, timed or not, include those on the perfect crystal, and the semilocal search for the defect's structures."]}}